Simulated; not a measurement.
{"formula": "Co7B3", "space_group": "P6_3mc", "property": "magnetic ground state among collinear orders", "method": {"name": "r²SCAN", "program": "dft", "known_error": "On metals of V to Ni other than oxides and halides in our tests, it told rightly whether a magnet has a net moment or is an antiferromagnet in 82 of 96, made strong magnets' net moments 14% too large on average, and gave moments to 13 of 22 that have no magnetic order. Its competing phases and elements may have used any of our builds. Put on one zero, their energies agreed within 0.13 meV per atom in nine of ten, but about one magnetic run in fifty ended in another state."}, "notes": ["The moments are spins alone, and a site's is that within a sphere whose radius is about 0.4 of its atom's shortest bond.", "A label such as Co1 counts that element's sites, in the structure's order.", "Moments that are too large can reverse the polarisation's sign, as they do in iron.", "r²SCAN puts the magnetic metals Cr, Fe and Co too low in energy beside many of their compounds, so one that has been made can seem unstable, most of all where that element is among its competing phases.", "In our tests r²SCAN made most magnetic metals' net moments too large, a few by over half. A weak moment can be several times too large, and even a large one may not be real."], "caution": "Some of these results are doubtful; see the notes after them.", "structure": {"cell": {"a": 6.962, "c": 4.285}, "sites": [["Co", "2b", "1/3", "2/3", 0], ["Co", "6c", 0.1234, 0.8766, 0.2074], ["Co", "6c", 0.4596, 0.5404, 0.4911], ["B", "6c", 0.1882, 0.8118, 0.7694]], "relaxed_in": "r²SCAN", "starting_structure": "a guess, made by putting other elements into another crystal's structure, and relaxing or resizing it with learned potentials"}, "values": {"magnetic_order": "ferromagnetic", "kind_of_order_is_decided_in_this_method": true, "net_moment_μB_per_formula_unit": 9.55, "magnetisation_T": 1.24, "site_moments_μB": {"Co1": 1.47, "Co2": 1.31, "Co3": 1.56, "B": -0.08}, "spin_polarisation_at_fermi_level_percent": -46, "list_of_orders": [{"order": "parallel spins", "energy_meV_per_magnetic_atom": 0}, {"order": "spins opposed in none of the Co3–Co3 pairs at 2.35 Å, 1/3 of the Co1–Co3 pairs at 2.50 Å and 1/3 of the Co2–Co3 pairs at 2.52 Å", "energy_meV_per_magnetic_atom": 53}, {"order": "spins opposed in none of the Co3–Co3 pairs at 2.35 Å, none of the Co1–Co3 pairs at 2.50 Å and all of the Co2–Co3 pairs at 2.52 Å", "energy_meV_per_magnetic_atom": 64}, {"order": "spins opposed in all of the Co3–Co3 pairs at 2.35 Å, all of the Co1–Co3 pairs at 2.50 Å and none of the Co2–Co3 pairs at 2.52 Å", "energy_meV_per_magnetic_atom": 138}]}, "ground_state": {"method": "r²SCAN", "program": "dft", "energy_above_hull_meV_per_atom": 38}, "notes_on_the_results": {"notes": ["By their coarse meshes of k-points, the list's energies can be several meV off.", "The polarisation is averaged over about 0.1 eV, and is negative since it favours the minority spin.", "This is the lowest state found from 12 collinear starts. The list's distances and energies, per Co, are from rougher runs with fewer k-points, on the structure relaxed from parallel spins. With the two compared states relaxed and with the full k-points, the best other state lies 47 meV per Co higher. The list leaves out further states, from +78 up."]}}